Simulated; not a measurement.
{"film": "Rh", "face": "Rh(211)", "precursor": "Rh(acac)(cod)", "co_reactants": ["O3"], "abbreviations": {"Hacac": "acetylacetone (enol), C5H8O2", "acac": "acetylacetonate, C5H7O2", "cod": "1,5-cyclooctadiene, C8H12"}, "about": "A calculated cycle of thermal atomic layer deposition (ALD), in growth on one face of the film itself, so it says nothing of nucleation on another material. Its values are calculated, and use a measurement only where they say so. The precursor and the process may never have been tried, and volatility wasn't calculated. * marks an adsorbed species, (g) a gas and (s) a solid. Formulas show which atoms are joined, and no multiple bonds.", "caveat": "In rev-vdW-DF2's tests of this slab with Cl, CO and an adatom, a finer k-mesh than the energies' moved an energy of adsorption by up to 0.02 eV (1.3%), a wider cell (where the site was the same) by 0.006 eV (0.4%), and more held layers by 0.03 eV (1.7%), where the percentages are of those energies' mean size. The clean slab has no moment in rev-vdW-DF2, but r²SCAN+rVV10 has a magnetic state that is 2 meV an atom lower, which isn't used.", "series": ["Thermal ALD on Rh(211) with O3, in which the metal's precursor changes", "Thermal ALD on Rh(211) from Rh(acac)(cod), in which the co-reactant changes", "Thermal ALD from Rh(acac)(cod) and O3, in which the film or its face changes"], "conditions": "Rh(acac)(cod) at 10 Pa for 2 s, then O3 at 100 Pa for 10 s, each followed by 5 s in vacuum.", "method": {"slab": "The slab was cut from the crystal at rev-vdW-DF2's lattice (a = 3.811 Å), and is 8.4 Å thick, with its lowest 50% of atoms held. It has (111) terraces three atoms wide, between (100) steps.", "dft": "Plane-wave PAW DFT in our DFT code. Each adsorbed fragment and each step was calculated alone on a slab about 11 to 14 Å wide. Learned potentials proposed poses and paths, and rev-vdW-DF2 gave the structures and the adsorbates' harmonic vibrations. r²SCAN+rVV10, optB88-vdW and RPBE are single points on those. optB88-vdW is close kin to rev-vdW-DF2, so their agreement shows little. RPBE has no dispersion, and can leave a molecule unbound on those structures, which acts as a false barrier to its landing, so its kinetics means little for bulky precursors.", "network": "The steps were listed by rule: the loss of each ligand, the scissions of small fragments, chosen transfers of H and of ligands, and the ways to volatile products. A step outside that list may be faster. A metal complex or silane that any of our cycles doses is taken only in the pose in which it lands, even where a step makes it on the face. Some have a form that is lower by 0.2 to about 2 eV, so such a step can be far too slow. A larger ligand breaks down only by the one or two routes that a rough search with the learned potential PET-MAD found easiest, and takes H in one order. That choice matters: for one Ru precursor, adding other cycles' carbon fragments cut the growth 7 to 600 times, and the precursor's own deposition thousands of times.", "rates": "Harmonic transition-state theory, on the adsorbates' own modes less a saddle's lowest, with those under 50 cm⁻¹ raised to that, and ideal gases with their full entropy. There's no tunnelling, and equivalent paths count once. Diffusion and a molecule's landing in its adsorbed state are assumed to have no barrier. An atom joins or leaves a solid, with no barrier, as a bare adatom. On a flat face a lone one usually lies well above the solid, so the last ligand may leave more easily at a real step or island. A metal atom can also do so with one of the face's O, as at a kink, and in a further run with one halogen. Either can give etching, which may or may not be real. Where DFT's layers of a compound film's own elements, or of Al or Zn, gather into islands, atoms also pass straight between those and the solids, which can speed etching as well as growth, though a step's values are a lone adatom's. Other atoms first have to leave theirs.", "simulation": "Our own mean-field rate equations, with 15 sites a nm² and nothing fitted to measurements, ran from the clean face for up to 100 cycles. Residues can go on building up for thousands, so even a growth that isn't marked as still changing may later fall, or stop. By-products never return, one with a metal, Si or B but no C or H leaves no faster than its vapour pressure in that functional allows (where it isn't also a reactant, and the calculated solids and 100 Pa of O2 can make it up; RPBE's is often many powers of ten above the others', and can give false etching), and the face keeps its structure. In a cycle, residues stay on top and block the face, and a solid that their chemical potentials favour is only noted. The precursor was also run by itself, on the steps that all its cycles on this face share, and once more with its metal's carbides, nitrides, oxides and phosphides free to grow and one atomic layer of the film within reach. Any carbon of its own can also become graphite, with no barrier, in a third such run, and in no other. In those three its own O, and its N except on a nitride, are crowded as its other fragments are. No other solid has a surface of its own, so the model can miss the growth of an oxide that ends a real window. The cycles ended sooner only where they repeated exactly, or were very slow to integrate. Any others are marked as still changing if their deposit varied by over 5% plus 0.005 atoms a nm² in the last 30, unless they swing. A swing's mean can depend on the time steps. Bare foreign adatoms that are under 1e-20 a site name no solid, unless the face also holds islands of them, or bare carbon chains.", "crowding": "A fragment's binding weakens as in DFT's layers of it, or of one with the same two or more atoms other than H, and steeply beyond the densest, which a small cell can make too sharp for a large ligand. Any other, and NH3, is raised by the layer's spreading pressure times its van der Waals footprint, and if it's volatile by at most its binding. Any attraction in DFT's layers is left out, unless single atoms gather into islands. A gas with a calculated vapour pressure counts as volatile above 1e-4 Pa, a sharp switch that can itself start or stop the growth. Only this cycle's own layers lend their curves, so another cycle on this face may crowd the same fragment differently. A molecule that may lie on top of the layer takes almost no room, so one that evaporates slowly can pile up past a layer. A metal complex's saddle is raised as its reactants are, and any other by the mean of its two sides. There are no hydrogen bonds between unlike species, so NH3 and H2O are hindered too much. In 5678 of our rev-vdW-DF2 calculations of a fragment or a saddle in a layer of another, made after this rule was chosen, the mean rise was 0.52 eV, and 0.80 eV by this rule, whose mean error was 0.50 eV (77% of the rises' mean size). 40% of those layers were of O, CO, Cl or F, and 75% on pure metals. A full layer can jam, since a step's products need their whole size in it, which can give a false lack of growth. Growth can be very sensitive to those sizes: making one residue 7% smaller cut one cycle's a hundredfold, and giving fragments that differ only in H their own sizes, in place of one, moved some onsets by over 200 K, in several functionals alike. The model also assumes that H crowds only H, that bare metal atoms crowd only each other, that a co-reactant's own O, N, halogen, Si, B, Al or Zn species crowd only each other (but for O beside a halide or oxide precursor), and that all the rest crowd each other. In DFT's layers those groups do crowd each other. The assumption stands in for a real layer's defects and for reactions on top of it, so the groups' amounts can add up to more than a real face holds. One further run has a single group. Where a layer was calculated in two cells, and its lone fragment binds more strongly in the wider one than in the narrower, that gain is left out, as is any smaller repulsion."}, "checks_against_measurements": ["This model missed our pass mark against published processes (70% of each outcome right, and temperatures within 50 K, better than guessing their median and 75% in order). So did an earlier version, whose cases guided its changes. It ran at its own doses, on flat faces, and is fitted to no case, but wasn't built blind to any. Growth counted, self-limited or not, at any temperature that the paper tried, unless one foreign solid stayed favoured. The figures are rev-vdW-DF2's. Its new cases are too few for a pass. Of 6 processes that grew the metal, it grew it in 3, but all of those are just old cases with one more dose. In 6 that grew an oxide or a nitride, it grew no metal, but nothing else either. For 7 precursors, its temperatures of decomposition were a mean 219 K from the published ones (42% of the absolute temperature; +162 K with its sign), or 120 K (23%; +40 K) if their carbon can become graphite, against 85 K for guessing their median. Many of the published ones are only upper bounds, and one is disputed. On the old cases, which are no test of the changes, it grew the metal in 19 of the 24 that did (RPBE in 4, and rev-vdW-DF2 in 2 if every adsorbate crowds every other), and wrongly in 3 of the 11 that didn't. It was off by 78 K (16%; +58 K) in 18 lowest reported temperatures of growth, against 47 K for guessing, and by 267 K (50%; +255 K) in 8 of decomposition, or 126 K (24%; +37 K) with graphite, against 86 K. Temperatures outside 50 to 650 °C count as those ends, and without graphite 9 of the 15 precursors didn't decompose below 650 °C. Most of the processes that grew the metal burn the ligands of Ru, Rh or Ir, and none confirms the model's growth from a chloride, or of a silicide or an aluminide.", "Against the tabulated enthalpies of 26 whole reactions of 12 precursors (halides, carbonyls and RuO₄), for each molecule of precursor, the mean absolute error was 1.57 eV (47% of the mean size) in rev-vdW-DF2, 1.59 (47%) in r²SCAN+rVV10, 1.94 (57%) in optB88-vdW and 1.76 (52%) in RPBE. Every one was too far uphill in every method, so the methods' spread doesn't show this error. VASP repeated three of them in all but RPBE, and was a further 0.05 to 0.36 eV uphill (2% to 13% of the error). In rev-vdW-DF2, 93 differences between them of over 0.3 eV (5.1 on average) were 15% off, and 95% had the right sign. So rev-vdW-DF2 missed our pass mark (0.5 eV and 15%). For 3 that burn two precursors' ligands, the mean absolute error was 5.53 eV (8.9% of the mean size) in rev-vdW-DF2, 4.46 (7.1%) in r²SCAN+rVV10, 5.67 (9.1%) in optB88-vdW and 4.88 (7.8%) in RPBE. So rev-vdW-DF2 missed our pass mark (the same).", "Against 15 barriers of small molecules on Ru, Rh, Ir and NiAl, derived from measurements (three are those of functionals that match molecular beams, one of them RPBE), the mean absolute error was 0.41 eV (46% of the mean size) in rev-vdW-DF2, 0.50 (55%) in r²SCAN+rVV10, 0.35 (39%) in optB88-vdW and 0.16 (18%) in RPBE. On average rev-vdW-DF2 put the 7 from the gas 0.56 eV (77%) too low, the 5 splittings on the surface 0.29 eV (31%) too low and the 3 recombinations 0.28 eV (22%) too high. In rev-vdW-DF2, 29 differences between them of over 0.2 eV (0.87 on average) were 58% off, and 86% had the right sign. So rev-vdW-DF2 missed our pass mark (0.2 eV and 25%, with differences under 50% off and 85% right in sign). RPBE met it. Trends between faces are barely tested. No measured case had a halogen, a precursor or a large ligand, or was on Mo or a silicide.", "Against 9 binding energies of H, O and small molecules on Ru, Rh and Ir, derived from measurements, the mean absolute error was 0.33 eV (29% of the mean size) in rev-vdW-DF2, 0.49 (43%) in r²SCAN+rVV10, 0.33 (29%) in optB88-vdW and 0.29 (25%) in RPBE. In rev-vdW-DF2, all of them were too strong. RPBE's error is mostly that of NH₃ and two alkanes, which it binds too weakly or not at all. In rev-vdW-DF2, 7 differences between them of over 0.2 eV (0.61 on average) were 25% off, and 100% had the right sign. So rev-vdW-DF2 missed our pass mark (0.2 eV and 25%, with differences under 50% off and 85% right in sign). Trends between faces are barely tested. No measured case had a halogen, a precursor or a large ligand, or was on Mo or a compound."], "this_network": {"fragments": 152, "steps": {"with a saddle": 262, "with no saddle on their lowest proposed path": 2, "with an estimated top": 3}, "layers": 12}, "how_steps_are_given": "Each functional's list is the reaction energy and the barrier (electronic, in eV), and log10 of the rate constant per second at 200, 300 and 400 °C. All are for the bare face, and count from reactants that lie apart, so crowding changes them. A rate is the constant times each reactant's coverage, and a landing's is for one site at its dose's pressure. The bonds and the prefactor are rev-vdW-DF2's, and the prefactor goes with the electronic barrier at 300 °C. The lists of fastest steps rank only scissions, chosen transfers and desorption, and not additions or most other reverse steps, which may be faster.", "cycle": {"simulation": "rev-vdW-DF2's at 275 °C", "outcome": "self-limited growth", "its last cycle's balance for each Rh atom, to two figures, without traces but with side reactions, which an endless supply of gas can make huge": "Rh(acac)(cod)(g) + 31000 O3(g) → Rh(s) + 9.8 CO2(g) + 3.2 CO(g) + 2.1 H2(g) + 47000 O2(g) + 7.3 H2O(g)", "route": "One closed route along that cycle's net flows, for one unit of Rh. Others run beside it, so its net reaction needn't be the balance.", "net": {"reaction": "Rh(acac)(cod)(g) + 67/2 O3(g) → Rh(s) + 13 CO2(g) + 67/2 O2(g) + 19/2 H2O(g)", "electronic energy, and free energy at 200, 300 and 400 °C with each gas at 1 bar, in eV": {"rev-vdW-DF2": [-112.98, -127.6, -130.74, -133.81], "r²SCAN+rVV10": [-128.61, -143.23, -146.38, -149.45], "optB88-vdW": [-114.58, -129.2, -132.35, -135.42], "RPBE": [-118.09, -132.71, -135.86, -138.92]}, "agreement": "The functionals agree on the sign at 300 °C, where they differ by up to 15.64 eV, or 11% of its mean size.", "by_other_methods": {"about": "Enthalpy at 298 K, partly from measurement. The gases and the solid's free atoms are in each method, in Gaussians, with rev-vdW-DF2's vibrations. The atoms condense by their elements' measured enthalpies of sublimation (CRC Handbook, 2000), and a compound forms from its elements in rev-vdW-DF2. It has no spin–orbit coupling, whose lowering of a heavy atom would put deposition further downhill. No rate or simulation uses it. Against the tabulated enthalpies of 12 reductions of gaseous halides and oxides by H₂, the mean absolute error was 0.46 eV (20% of the mean size) in ωB97M-V, 0.55 (23%) in ωB97M(2) and 0.35 (15%) in CCSD(T). So ωB97M-V missed our pass mark (0.5 eV and 15%). On the 26 reactions by which the slabs' methods were checked, the mean absolute error was 0.72 eV (21% of the mean size) in ωB97M-V, 0.85 (25%) in ωB97M(2) and 0.32 (9.4%) in CCSD(T). On the 3 that burn ligands, the mean absolute error was 1.68 eV (2.7% of the mean size) in ωB97M-V, 1.68 (2.7%) in ωB97M(2) and 0.32 (2.1%) in CCSD(T) (on the 1 that gave a value). No scored case had Rh or Ir.", "enthalpy_at_25_°C_eV": {"CCSD(T)": -125.93, "ωB97M-V": -136.05, "ωB97M(2)": -134.52}}}, "doses": [{"dose": "Rh(acac)(cod)", "sum": "Rh(acac)(cod)(g) + 19/2 O* → Rh(s) + 2 CCHCHC* + 2 CO2(g) + 15/2 H2O(g) + 3 C*", "steps": [{"step": "Rh(acac)(cod)(g) → Rh(acac)(cod)*", "rev-vdW-DF2": [-3.51, 0.0, 3.7, 3.6, 3.6], "r²SCAN+rVV10": [-4.26, 0.0, 3.7, 3.6, 3.6], "optB88-vdW": [-3.45, 0.0, 3.7, 3.6, 3.6], "RPBE": [-0.16, 0.0, -0.2, -0.6, -0.8]}, {"step": "Rh(acac)(cod)* → Rh(cyclo[CCH2CH2CHCHCH2CH2CH])(acac)* + H*", "rev-vdW-DF2": [-0.44, 0.27, 11.4, 11.8, 12.0], "r²SCAN+rVV10": [-0.45, 0.3, 11.1, 11.5, 11.8], "optB88-vdW": [-0.32, 0.26, 11.4, 11.8, 12.1], "RPBE": [-0.3, 0.28, 11.3, 11.7, 12.0], "bonds_at_the_saddle": "C–H 1.59 Å", "log10_prefactor": 14.1}, {"step": "Rh(cyclo[CCH2CH2CHCHCH2CH2CH])(acac)* → Rh(acac)* + cyclo[CCH2CH2CHCHCH2CH2CH]*", "rev-vdW-DF2": [-0.37, 0.07, 11.8, 11.9, 12.0], "r²SCAN+rVV10": [-0.42, 0.08, 11.7, 11.9, 12.0], "optB88-vdW": [-0.36, 0.06, 11.9, 12.1, 12.1], "RPBE": [-0.62, 0.04, 12.2, 12.3, 12.3], "bonds_at_the_saddle": "Rh–C 2.47 Å", "log10_prefactor": 12.6}, {"step": "cyclo[CCH2CH2CHCHCH2CH2CH]* → cyclo[CCH2CH2CHCHCHCH2CH]* + H*", "rev-vdW-DF2": [-0.31, 0.43, 9.3, 10.0, 10.4], "r²SCAN+rVV10": [-0.32, 0.47, 9.0, 9.7, 10.2], "optB88-vdW": [-0.29, 0.49, 8.8, 9.5, 10.0], "RPBE": [-0.15, 0.58, 7.8, 8.7, 9.3], "bonds_at_the_saddle": "C–H 1.46 Å", "log10_prefactor": 13.8}, {"step": "cyclo[CCH2CH2CHCHCHCH2CH]* → cyclo[CCCH2CH2CHCHCHCH2]* + H*", "rev-vdW-DF2": [-0.58, 0.37, 10.1, 10.6, 11.0], "r²SCAN+rVV10": [-0.76, 0.28, 11.1, 11.4, 11.7], "optB88-vdW": [-0.51, 0.46, 9.1, 9.8, 10.3], "RPBE": [-0.33, 0.65, 7.1, 8.2, 8.9], "bonds_at_the_saddle": "C–H 1.50 Å", "log10_prefactor": 13.9}, {"step": "cyclo[CCCH2CH2CHCHCHCH2]* → cyclo[CCCH2CH2CCHCHCH2]* + H*", "rev-vdW-DF2": [0.28, 0.83, 6.3, 7.5, 8.3], "r²SCAN+rVV10": [0.26, 0.84, 6.2, 7.5, 8.3], "optB88-vdW": [0.42, 0.99, 4.6, 6.1, 7.2], "RPBE": [0.66, 1.23, 2.1, 4.0, 5.4], "bonds_at_the_saddle": "C–H 1.62 Å", "log10_prefactor": 14.8}, {"step": "cyclo[CCCH2CH2CCHCHCH2]* → cyclo[CCCH2CHCCHCHCH2]* + H*", "rev-vdW-DF2": [-0.13, 0.61, 7.7, 8.7, 9.3], "r²SCAN+rVV10": [-0.19, 0.63, 7.5, 8.5, 9.2], "optB88-vdW": [-0.06, 0.69, 6.9, 8.0, 8.8], "RPBE": [-0.01, 0.71, 6.7, 7.8, 8.6], "bonds_at_the_saddle": "C–H 1.59 Å", "log10_prefactor": 14.1}, {"step": "cyclo[CCCH2CHCCHCHCH2]* → cyclo[CCCH2CHCCCHCH2]* + H*", "rev-vdW-DF2": [-0.33, 0.27, 10.9, 11.3, 11.6], "r²SCAN+rVV10": [-0.38, 0.26, 11.0, 11.4, 11.6], "optB88-vdW": [-0.3, 0.31, 10.5, 11.0, 11.3], "RPBE": [-0.32, 0.29, 10.7, 11.1, 11.4], "bonds_at_the_saddle": "C–H 1.58 Å", "log10_prefactor": 13.7}, {"step": "cyclo[CCCH2CHCCCHCH2]* → CCHCH2CCCH2CHC*", "rev-vdW-DF2": [-0.37, 0.92, 4.0, 5.6, 6.8], "r²SCAN+rVV10": [-0.47, 0.91, 4.1, 5.7, 6.9], "optB88-vdW": [-0.29, 0.95, 3.6, 5.4, 6.6], "RPBE": [-0.28, 0.92, 3.9, 5.6, 6.8], "bonds_at_the_saddle": "C–C 1.94 Å", "log10_prefactor": 13.7}, {"step": "CCHCH2CCCH2CHC* → CCHCH2CCCHCHC* + H*", "rev-vdW-DF2": [-0.51, 0.56, 8.4, 9.3, 9.9], "r²SCAN+rVV10": [-0.62, 0.53, 8.8, 9.6, 10.1], "optB88-vdW": [-0.47, 0.63, 7.6, 8.6, 9.3], "RPBE": [-0.52, 0.56, 8.4, 9.3, 9.9], "bonds_at_the_saddle": "C–H 1.52 Å", "log10_prefactor": 14.2}, {"step": "CCHCH2CCCHCHC* → CCH2CHC* + CCHCHC*", "rev-vdW-DF2": [-0.07, 1.6, -3.7, -0.7, 1.4], "r²SCAN+rVV10": [-0.24, 1.55, -3.2, -0.3, 1.7], "optB88-vdW": [0.0, 1.69, -4.6, -1.5, 0.7], "RPBE": [-0.09, 1.65, -4.2, -1.1, 1.0], "bonds_at_the_saddle": "C–C 1.97 Å", "log10_prefactor": 13.4}, {"step": "CCH2CHC* → CCHCHC* + H*", "rev-vdW-DF2": [-0.33, 0.63, 8.0, 8.9, 9.6], "r²SCAN+rVV10": [-0.41, 0.62, 8.1, 9.0, 9.6], "optB88-vdW": [-0.25, 0.74, 6.9, 8.0, 8.7], "RPBE": [-0.19, 0.75, 6.7, 7.8, 8.6], "bonds_at_the_saddle": "C–H 1.41 Å", "log10_prefactor": 14.4}, {"step": "Rh(acac)* + O* → RhO(acac)*", "rev-vdW-DF2": [0.03, 0.51, 7.8, 8.8, 9.5], "r²SCAN+rVV10": [-0.02, 0.52, 7.7, 8.7, 9.4], "optB88-vdW": [0.03, 0.47, 8.3, 9.1, 9.8], "RPBE": [0.2, 0.55, 7.5, 8.5, 9.2], "bonds_at_the_saddle": "Rh–O 2.85 Å", "log10_prefactor": 13.3}, {"step": "RhO(acac)* → RhO* + acac*", "rev-vdW-DF2": [-0.18, 0.3, 8.7, 9.3, 9.7], "r²SCAN+rVV10": [-0.17, 0.31, 8.7, 9.2, 9.6], "optB88-vdW": [-0.16, 0.31, 8.6, 9.2, 9.6], "RPBE": [-0.34, 0.32, 8.6, 9.1, 9.6], "bonds_at_the_saddle": "Rh–O 2.98 Å", "log10_prefactor": 11.9}, {"step": "acac* → CH3C(O)CHC(CH2)O* + H*", "rev-vdW-DF2": [-0.22, 0.56, 7.7, 8.5, 9.0], "r²SCAN+rVV10": [-0.31, 0.52, 8.1, 8.8, 9.3], "optB88-vdW": [-0.15, 0.68, 6.4, 7.4, 8.2], "RPBE": [0.04, 0.82, 4.9, 6.2, 7.1], "bonds_at_the_saddle": "C–H 1.45 Å", "log10_prefactor": 13.4}, {"step": "CH3C(O)CHC(CH2)O* → CH2C(O)CHC(CH2)O* + H*", "rev-vdW-DF2": [-0.23, 0.53, 8.3, 9.0, 9.6], "r²SCAN+rVV10": [-0.37, 0.48, 8.8, 9.4, 9.9], "optB88-vdW": [-0.19, 0.59, 7.7, 8.5, 9.2], "RPBE": [0.18, 0.84, 5.0, 6.4, 7.3], "bonds_at_the_saddle": "C–H 1.42 Å", "log10_prefactor": 13.7}, {"step": "CH2C(O)CHC(CH2)O* → CH2C(O)CHC(CH)O* + H*", "rev-vdW-DF2": [-0.08, 0.58, 8.1, 9.0, 9.6], "r²SCAN+rVV10": [-0.18, 0.55, 8.4, 9.3, 9.8], "optB88-vdW": [0.03, 0.69, 6.9, 8.0, 8.8], "RPBE": [0.11, 0.78, 6.0, 7.3, 8.1], "bonds_at_the_saddle": "C–H 1.61 Å", "log10_prefactor": 14.1}, {"step": "CH2C(O)CHC(CH)O* → CH2C(O)CHC(C)O* + H*", "rev-vdW-DF2": [-0.25, 0.59, 8.3, 9.2, 9.8], "r²SCAN+rVV10": [-0.29, 0.62, 8.0, 9.0, 9.6], "optB88-vdW": [-0.18, 0.69, 7.2, 8.3, 9.1], "RPBE": [-0.32, 0.57, 8.6, 9.4, 10.0], "bonds_at_the_saddle": "C–H 1.46 Å", "log10_prefactor": 14.4}, {"step": "CH2C(O)CHC(C)O* → CHC(O)CHC(C)O* + H*", "rev-vdW-DF2": [0.17, 0.86, 5.3, 6.6, 7.6], "r²SCAN+rVV10": [0.09, 0.85, 5.4, 6.7, 7.7], "optB88-vdW": [0.29, 0.99, 4.0, 5.6, 6.7], "RPBE": [0.39, 1.09, 2.9, 4.7, 6.0], "bonds_at_the_saddle": "C–H 1.61 Å", "log10_prefactor": 14.2}, {"step": "CHC(O)CHC(C)O* → CC(O)CHC(C)O* + H*", "rev-vdW-DF2": [-0.59, 0.54, 9.0, 9.8, 10.4], "r²SCAN+rVV10": [-0.66, 0.52, 9.1, 9.9, 10.4], "optB88-vdW": [-0.49, 0.62, 8.1, 9.0, 9.7], "RPBE": [-0.63, 0.51, 9.3, 10.0, 10.6], "bonds_at_the_saddle": "C–H 1.53 Å", "log10_prefactor": 14.5}, {"step": "CC(O)CHC(C)O* → CHC(C)O* + CCO*", "rev-vdW-DF2": [0.15, 1.38, 0.2, 2.7, 4.5], "r²SCAN+rVV10": [0.2, 1.6, -2.2, 0.8, 2.8], "optB88-vdW": [0.11, 1.29, 1.1, 3.5, 5.1], "RPBE": [-0.28, 1.0, 4.3, 6.1, 7.3], "bonds_at_the_saddle": "C–C 1.95 Å", "log10_prefactor": 14.8}, {"step": "CHC(C)O* → CCO* + CH*", "rev-vdW-DF2": [-0.44, 0.91, 4.3, 5.9, 7.1], "r²SCAN+rVV10": [-0.55, 0.96, 3.8, 5.5, 6.7], "optB88-vdW": [-0.31, 1.03, 3.0, 4.9, 6.2], "RPBE": [-0.28, 1.11, 2.2, 4.2, 5.6], "bonds_at_the_saddle": "C–C 1.88 Å", "log10_prefactor": 13.9}, {"step": "CCO* → CO* + C*", "times": "2", "rev-vdW-DF2": [-0.96, 0.45, 8.7, 9.5, 10.1], "r²SCAN+rVV10": [-1.08, 0.47, 8.5, 9.4, 10.0], "optB88-vdW": [-0.93, 0.45, 8.7, 9.5, 10.1], "RPBE": [-1.0, 0.44, 8.8, 9.6, 10.2], "bonds_at_the_saddle": "C–C 1.90 Å", "log10_prefactor": 13.5}, {"step": "RhO* → Rh(s) + O*, as at a kink, with no saddle by assumption", "reaction_energy_eV": {"rev-vdW-DF2": -0.24, "r²SCAN+rVV10": -0.18, "optB88-vdW": -0.24, "RPBE": -0.25}}, {"step": "CH* → C* + H*", "rev-vdW-DF2": [-0.16, 0.72, 6.8, 7.9, 8.7], "r²SCAN+rVV10": [-0.24, 0.72, 6.8, 7.9, 8.7], "optB88-vdW": [-0.09, 0.81, 5.8, 7.1, 8.0], "RPBE": [-0.11, 0.77, 6.2, 7.5, 8.3], "bonds_at_the_saddle": "C–H 1.37 Å", "log10_prefactor": 14.2}, {"step": "CO* + O* → CO2*", "times": "2", "rev-vdW-DF2": [0.62, 1.23, -1.0, 1.3, 2.9], "r²SCAN+rVV10": [0.47, 1.14, -0.1, 2.0, 3.5], "optB88-vdW": [0.7, 1.29, -1.7, 0.7, 2.4], "RPBE": [1.05, 1.63, -5.2, -2.2, -0.1], "bonds_at_the_saddle": "C–O 1.89 Å", "log10_prefactor": 12.1}, {"step": "CO2* → CO2(g)", "times": "2", "rev-vdW-DF2": [0.69, 0.69, 9.2, 10.5, 11.4], "r²SCAN+rVV10": [1.05, 1.05, 5.5, 7.4, 8.7], "optB88-vdW": [0.61, 0.61, 10.0, 11.2, 11.9], "RPBE": [-0.37, 0.0, 13.0, 13.1, 13.1], "log10_prefactor": 16.6}, {"step": "H* + O* → OH*", "times": "15", "rev-vdW-DF2": [-0.11, 0.82, 5.0, 6.4, 7.4], "r²SCAN+rVV10": [-0.13, 0.86, 4.5, 6.1, 7.1], "optB88-vdW": [-0.13, 0.88, 4.3, 5.9, 7.0], "RPBE": [-0.14, 0.95, 3.6, 5.3, 6.5], "bonds_at_the_saddle": "O–H 1.46 Å", "log10_prefactor": 13.6}, {"step": "2 OH* → H2O* + O*", "times": "15/2", "rev-vdW-DF2": [0.6, 0.68, 6.3, 7.4, 8.1], "r²SCAN+rVV10": [0.72, 0.75, 5.6, 6.7, 7.6], "optB88-vdW": [0.62, 0.68, 6.3, 7.3, 8.1], "RPBE": [0.54, 0.8, 5.0, 6.3, 7.2], "bonds_at_the_saddle": "O–H 1.30 Å, H–O 1.16 Å", "log10_prefactor": 13.3}, {"step": "H2O* → H2O(g)", "times": "15/2", "rev-vdW-DF2": [0.65, 0.65, 8.3, 9.4, 10.0], "r²SCAN+rVV10": [0.8, 0.8, 6.8, 8.1, 8.9], "optB88-vdW": [0.65, 0.65, 8.3, 9.3, 10.0], "RPBE": [0.23, 0.23, 12.8, 13.0, 13.1], "log10_prefactor": 15.1}]}, {"dose": "O3", "sum": "2 CCHCHC* + 67/2 O3(g) + 3 C* → 11 CO2(g) + 67/2 O2(g) + 2 H2O(g) + 19/2 O*", "steps": [{"step": "O3(g) → O3*", "times": "67/2", "rev-vdW-DF2": [-3.05, 0.0, 5.1, 5.0, 5.0], "r²SCAN+rVV10": [-3.37, 0.0, 5.1, 5.0, 5.0], "optB88-vdW": [-3.12, 0.0, 5.1, 5.0, 5.0], "RPBE": [-2.37, 0.0, 5.1, 5.0, 5.0]}, {"step": "O3* → O2* + O*, with no saddle by assumption", "times": "67/2", "note": "Many starts of O3* fell apart as they relaxed on the learned potential PET-MAD, so the simulation lets it split and rejoin with no saddle, beside any path that has one. DFT didn't test that.", "reaction_energy_eV": {"rev-vdW-DF2": -2.81, "r²SCAN+rVV10": -2.96, "optB88-vdW": -2.83, "RPBE": -2.73}}, {"step": "CCHCHC* + O* → CCHCHCO*", "times": "2", "rev-vdW-DF2": [0.19, 1.17, 0.2, 2.3, 3.9], "r²SCAN+rVV10": [0.28, 1.21, -0.2, 2.1, 3.6], "optB88-vdW": [0.14, 1.19, 0.0, 2.2, 3.8], "RPBE": [0.21, 1.35, -1.7, 0.8, 2.6], "bonds_at_the_saddle": "C–O 1.86 Å", "log10_prefactor": 12.7}, {"step": "CCHCHCO* → CHCHC* + CO*", "times": "2", "rev-vdW-DF2": [-1.01, 0.23, 11.3, 11.8, 12.1], "r²SCAN+rVV10": [-1.1, 0.21, 11.5, 11.9, 12.2], "optB88-vdW": [-1.05, 0.22, 11.4, 11.8, 12.2], "RPBE": [-1.38, 0.0, 13.0, 13.1, 13.1], "bonds_at_the_saddle": "C–C 1.77 Å", "log10_prefactor": 13.8}, {"step": "CHCHC* + O* → CHCHCO*", "times": "2", "rev-vdW-DF2": [0.47, 1.35, -1.5, 0.9, 2.7], "r²SCAN+rVV10": [0.49, 1.38, -1.9, 0.7, 2.5], "optB88-vdW": [0.41, 1.37, -1.8, 0.7, 2.5], "RPBE": [0.44, 1.55, -3.6, -0.8, 1.2], "bonds_at_the_saddle": "C–O 1.95 Å", "log10_prefactor": 12.8}, {"step": "CHCHCO* → C2H2* + CO*", "times": "2", "rev-vdW-DF2": [-1.02, 0.44, 9.1, 9.8, 10.4], "r²SCAN+rVV10": [-1.07, 0.43, 9.2, 9.9, 10.5], "optB88-vdW": [-0.97, 0.51, 8.3, 9.2, 9.9], "RPBE": [-1.09, 0.49, 8.6, 9.4, 10.0], "bonds_at_the_saddle": "C–C 1.77 Å", "log10_prefactor": 13.7}, {"step": "C2H2* → CHC* + H*", "times": "2", "rev-vdW-DF2": [-0.43, 0.21, 12.4, 12.6, 12.7], "r²SCAN+rVV10": [-0.5, 0.18, 12.7, 12.8, 12.9], "optB88-vdW": [-0.37, 0.28, 11.5, 11.9, 12.1], "RPBE": [-0.44, 0.2, 12.4, 12.6, 12.7], "bonds_at_the_saddle": "C–H 1.55 Å", "log10_prefactor": 14.4}, {"step": "CHC* + O* → CHCO*", "times": "2", "rev-vdW-DF2": [0.33, 1.75, -5.6, -2.4, -0.1], "r²SCAN+rVV10": [0.32, 1.8, -6.2, -2.8, -0.5], "optB88-vdW": [0.32, 1.77, -5.8, -2.5, -0.2], "RPBE": [0.39, 1.92, -7.5, -3.9, -1.4], "bonds_at_the_saddle": "C–O 1.99 Å", "log10_prefactor": 13.0}, {"step": "CHCO* → CO* + CH*", "times": "2", "rev-vdW-DF2": [-0.8, 0.64, 7.1, 8.3, 9.1], "r²SCAN+rVV10": [-0.82, 0.8, 5.5, 6.9, 8.0], "optB88-vdW": [-0.8, 0.64, 7.1, 8.3, 9.1], "RPBE": [-1.05, 0.3, 10.8, 11.3, 11.7], "bonds_at_the_saddle": "C–C 1.64 Å", "log10_prefactor": 13.9}, {"step": "O2* → O2(g)", "times": "67/2", "rev-vdW-DF2": [2.22, 2.22, -6.6, -2.6, 0.2], "r²SCAN+rVV10": [2.15, 2.15, -5.9, -2.0, 0.7], "optB88-vdW": [2.24, 2.24, -6.9, -2.8, 0.0], "RPBE": [1.64, 1.64, -0.4, 2.5, 4.5], "log10_prefactor": 16.9}, {"step": "CH* + O* → HCO*", "times": "2", "rev-vdW-DF2": [0.38, 1.07, 1.2, 3.2, 4.6], "r²SCAN+rVV10": [0.35, 1.11, 0.8, 2.8, 4.3], "optB88-vdW": [0.37, 1.05, 1.4, 3.3, 4.7], "RPBE": [0.5, 1.2, -0.2, 2.0, 3.6], "bonds_at_the_saddle": "C–O 1.87 Å", "log10_prefactor": 12.6}, {"step": "HCO* → CO* + H*", "times": "2", "rev-vdW-DF2": [-0.99, 0.09, 13.0, 13.1, 13.1], "r²SCAN+rVV10": [-0.93, 0.09, 13.0, 13.1, 13.1], "optB88-vdW": [-1.05, 0.11, 12.9, 13.0, 13.1], "RPBE": [-1.36, 0.05, 13.0, 13.1, 13.1], "bonds_at_the_saddle": "C–H 1.42 Å", "log10_prefactor": 13.9}, {"step": "C* + O* → CO*", "times": "3", "rev-vdW-DF2": [-0.45, 1.25, -0.7, 1.6, 3.3], "r²SCAN+rVV10": [-0.34, 1.33, -1.5, 1.0, 2.7], "optB88-vdW": [-0.59, 1.19, 0.0, 2.2, 3.7], "RPBE": [-0.75, 1.32, -1.4, 1.0, 2.8], "bonds_at_the_saddle": "C–O 2.04 Å", "log10_prefactor": 12.7}, {"step": "CO* + O* → CO2*", "times": "11", "values": "as above"}, {"step": "CO2* → CO2(g)", "times": "11", "values": "as above"}, {"step": "H* + O* → OH*", "times": "2", "values": "as above"}, {"step": "OH* + H* → H2O*", "times": "2", "rev-vdW-DF2": [0.49, 1.13, 2.1, 4.1, 5.5], "r²SCAN+rVV10": [0.58, 1.23, 1.0, 3.2, 4.7], "optB88-vdW": [0.49, 1.18, 1.5, 3.6, 5.1], "RPBE": [0.4, 1.26, 0.7, 2.9, 4.5], "bonds_at_the_saddle": "O–H 1.38 Å", "log10_prefactor": 14.0}, {"step": "H2O* → H2O(g)", "times": "2", "values": "as above"}]}]}, "competing_reactions": {"fastest_steps_of_each_reactant_and_ligand": {"Rh(acac)(cod)*": [{"step": "Rh(acac)(cod)* → Rh(cyclo[CCH2CH2CHCHCH2CH2CH])(acac)* + H*", "values": "as above"}, {"step": "Rh(acac)(cod)* → Rh(cyclo[CH2CH2CHCHCH2CHCHCH])(acac)* + H*", "rev-vdW-DF2": [-0.77, 0.4, 10.0, 10.5, 10.9], "r²SCAN+rVV10": [-0.81, 0.38, 10.2, 10.7, 11.1], "optB88-vdW": [-0.8, 0.51, 8.9, 9.6, 10.2], "RPBE": [-0.84, 0.5, 8.9, 9.7, 10.2], "bonds_at_the_saddle": "C–H 1.46 Å", "log10_prefactor": 14.1}, {"step": "Rh(acac)(cod)* → Rh(cod)* + acac*", "rev-vdW-DF2": [-0.76, 0.23, 9.9, 10.3, 10.6], "r²SCAN+rVV10": [-0.7, 0.29, 9.2, 9.7, 10.1], "optB88-vdW": [-0.8, 0.22, 10.0, 10.4, 10.7], "RPBE": [-1.26, 0.25, 9.7, 10.1, 10.5], "bonds_at_the_saddle": "Rh–O 3.16 Å", "log10_prefactor": 12.3}, {"step": "Rh(acac)(cod)* → Rh(acac)(cod)(g)", "rev-vdW-DF2": [3.51, 3.51, -18.9, -12.2, -7.6], "r²SCAN+rVV10": [4.26, 4.26, -26.8, -18.8, -13.2], "optB88-vdW": [3.45, 3.45, -18.3, -11.7, -7.2], "RPBE": [0.16, 0.16, 13.0, 13.1, 13.1], "log10_prefactor": 18.6}], "O3*": [{"step": "O3* → O2* + O*", "note": "Its lowest proposed path had no saddle. Any further barrier is the height of a pose on that path over the lowest one.", "rev-vdW-DF2": [-2.81, 0.03, 11.3, 11.3, 11.4], "r²SCAN+rVV10": [-2.96, 0.0, 13.0, 13.1, 12.9], "optB88-vdW": [-2.83, 0.03, 11.2, 11.3, 11.3], "RPBE": [-2.73, 0.51, 6.2, 7.2, 7.8], "log10_prefactor": 11.6}, {"step": "O3* → O3(g)", "rev-vdW-DF2": [3.05, 3.05, -16.2, -10.7, -6.8], "r²SCAN+rVV10": [3.37, 3.37, -19.6, -13.5, -9.2], "optB88-vdW": [3.12, 3.12, -17.0, -11.4, -7.4], "RPBE": [2.37, 2.37, -9.0, -4.7, -1.8], "log10_prefactor": 16.1}], "acac*": [{"step": "acac* → CH3C(O)CHC(CH2)O* + H*", "values": "as above"}, {"step": "acac* + O* → CH3C(O)CHC(CH2)O* + OH*", "rev-vdW-DF2": [-0.33, 0.9, 3.1, 4.5, 5.5], "r²SCAN+rVV10": [-0.44, 0.91, 3.0, 4.4, 5.5], "optB88-vdW": [-0.28, 0.94, 2.7, 4.2, 5.2], "RPBE": [-0.1, 1.2, -0.2, 1.8, 3.3], "bonds_at_the_saddle": "C–H 1.47 Å, H–O 1.16 Å", "log10_prefactor": 12.4}], "cod*": [{"step": "cod* → cyclo[CH2CH2CHCHCH2CHCHCH]* + H*", "rev-vdW-DF2": [-0.4, 0.34, 10.2, 10.6, 10.9], "r²SCAN+rVV10": [-0.5, 0.29, 10.7, 11.0, 11.2], "optB88-vdW": [-0.35, 0.43, 9.2, 9.8, 10.2], "RPBE": [-0.14, 0.59, 7.5, 8.4, 9.0], "bonds_at_the_saddle": "C–H 1.37 Å", "log10_prefactor": 13.6}, {"step": "cod* → cyclo[CCH2CH2CHCHCH2CH2CH]* + H*", "rev-vdW-DF2": [-0.22, 0.4, 9.7, 10.2, 10.6], "r²SCAN+rVV10": [-0.31, 0.39, 9.8, 10.3, 10.6], "optB88-vdW": [-0.05, 0.56, 8.0, 8.8, 9.4], "RPBE": [0.02, 0.67, 6.9, 7.8, 8.5], "bonds_at_the_saddle": "C–H 1.57 Å", "log10_prefactor": 13.8}, {"step": "cod* + O* → cyclo[CCH2CH2CHCHCH2CH2CH]* + OH*", "rev-vdW-DF2": [-0.33, 1.13, 2.6, 4.4, 5.7], "r²SCAN+rVV10": [-0.44, 1.17, 2.2, 4.1, 5.4], "optB88-vdW": [-0.19, 1.2, 1.9, 3.8, 5.2], "RPBE": [-0.12, 1.48, -1.0, 1.4, 3.1], "bonds_at_the_saddle": "C–H 1.44 Å, H–O 1.25 Å", "log10_prefactor": 14.4}, {"step": "cod* → cod(g)", "rev-vdW-DF2": [2.73, 2.73, -10.5, -5.5, -2.0], "r²SCAN+rVV10": [3.17, 3.17, -15.2, -9.4, -5.3], "optB88-vdW": [2.69, 2.69, -10.1, -5.2, -1.7], "RPBE": [0.95, 0.95, 8.3, 10.1, 11.2], "log10_prefactor": 18.5}]}, "the_precursor_alone": {"about": "One dose and purge of the precursor on the clean face at 400 °C, in rev-vdW-DF2's simulation.", "gases_given_off_less_taken_up_per_nm2": {"H2(g)": 12, "CO(g)": 2.9, "Rh(acac)(cod)(g)": -1.4}, "left_on_each_nm2": {"CCHCC*": 2.7, "CCHC*": 1.1, "C*": 0.86, "C2*": 0.26, "CCHCHC*": 0.12}, "one_of_its_routes": "Rh(acac)(cod)(g) → Rh(s) + 2 CCHCC* + 2 CO(g) + 17/2 H2(g) + 3 C*", "steps": [{"step": "Rh(acac)(cod)(g) → Rh(acac)(cod)*", "values": "as above"}, {"step": "Rh(acac)(cod)* → Rh(cyclo[CCH2CH2CHCHCH2CH2CH])(acac)* + H*", "values": "as above"}, {"step": "Rh(cyclo[CCH2CH2CHCHCH2CH2CH])(acac)* → Rh(acac)* + cyclo[CCH2CH2CHCHCH2CH2CH]*", "values": "as above"}, {"step": "cyclo[CCH2CH2CHCHCH2CH2CH]* → cyclo[CCH2CH2CHCHCHCH2CH]* + H*", "values": "as above"}, {"step": "cyclo[CCH2CH2CHCHCHCH2CH]* → cyclo[CCCH2CH2CHCHCHCH2]* + H*", "values": "as above"}, {"step": "cyclo[CCCH2CH2CHCHCHCH2]* → cyclo[CCCH2CH2CCHCHCH2]* + H*", "values": "as above"}, {"step": "cyclo[CCCH2CH2CCHCHCH2]* → cyclo[CCCH2CHCCHCHCH2]* + H*", "values": "as above"}, {"step": "Rh(acac)* → Rh(CH3C(O)CHC(CH2)O)* + H*", "rev-vdW-DF2": [-0.56, 0.42, 9.5, 10.0, 10.4], "r²SCAN+rVV10": [-0.66, 0.42, 9.6, 10.1, 10.5], "optB88-vdW": [-0.5, 0.51, 8.6, 9.3, 9.8], "RPBE": [-0.29, 0.55, 8.2, 9.0, 9.5], "bonds_at_the_saddle": "C–H 1.44 Å", "log10_prefactor": 13.8}, {"step": "Rh(CH3C(O)CHC(CH2)O)* → Rh* + CH3C(O)CHC(CH2)O*", "rev-vdW-DF2": [0.36, 1.07, 2.0, 4.0, 5.3], "r²SCAN+rVV10": [0.38, 1.02, 2.5, 4.3, 5.7], "optB88-vdW": [0.37, 1.06, 2.1, 4.0, 5.4], "RPBE": [0.27, 1.01, 2.6, 4.5, 5.8], "bonds_at_the_saddle": "Rh–O 3.00 Å", "log10_prefactor": 13.3}, {"step": "cyclo[CCCH2CHCCHCHCH2]* → cyclo[CCCH2CHCCCHCH2]* + H*", "values": "as above"}, {"step": "cyclo[CCCH2CHCCCHCH2]* → CCHCH2CCCH2CHC*", "values": "as above"}, {"step": "CH3C(O)CHC(CH2)O* → CH2C(O)CHC(CH2)O* + H*", "values": "as above"}, {"step": "CH2C(O)CHC(CH2)O* → CH2C(O)CHC(CH)O* + H*", "values": "as above"}, {"step": "CCHCH2CCCH2CHC* → CCHCH2CCCHCHC* + H*", "values": "as above"}, {"step": "CH2C(O)CHC(CH)O* → CH2C(O)CHC(C)O* + H*", "values": "as above"}, {"step": "CCHCH2CCCHCHC* → CCH2CHC* + CCHCHC*", "values": "as above"}, {"step": "CH2C(O)CHC(C)O* → CHC(O)CHC(C)O* + H*", "values": "as above"}, {"step": "CHC(O)CHC(C)O* → CC(O)CHC(C)O* + H*", "values": "as above"}, {"step": "CC(O)CHC(C)O* → CHC(C)O* + CCO*", "values": "as above"}, {"step": "CCH2CHC* → CCHCHC* + H*", "values": "as above"}, {"step": "CHC(C)O* → CCO* + CH*", "values": "as above"}, {"step": "CCHCHC* → CCHCC* + H*", "times": "2", "rev-vdW-DF2": [0.57, 1.16, 3.1, 5.0, 6.3], "r²SCAN+rVV10": [0.58, 1.22, 2.5, 4.5, 5.9], "optB88-vdW": [0.7, 1.3, 1.6, 3.7, 5.2], "RPBE": [0.71, 1.31, 1.5, 3.6, 5.2], "bonds_at_the_saddle": "C–H 1.64 Å", "log10_prefactor": 15.2}, {"step": "CCO* → CO* + C*", "times": "2", "values": "as above"}, {"step": "CO* → CO(g)", "times": "2", "rev-vdW-DF2": [2.17, 2.17, -6.7, -2.8, -0.1], "r²SCAN+rVV10": [2.37, 2.37, -8.8, -4.5, -1.6], "optB88-vdW": [2.11, 2.11, -6.1, -2.3, 0.3], "RPBE": [1.76, 1.76, -2.3, 0.9, 3.0], "log10_prefactor": 16.3}, {"step": "CH* → C* + H*", "values": "as above"}, {"step": "2 H* → H2*, with no saddle by assumption", "times": "17/2", "note": "Many starts of H2* fell apart as they relaxed on the learned potential PET-MAD, so the simulation lets it split and rejoin with no saddle, beside any path that has one. DFT didn't test that.", "reaction_energy_eV": {"rev-vdW-DF2": 0.54, "r²SCAN+rVV10": 0.6, "optB88-vdW": 0.52, "RPBE": 0.48}}, {"step": "H2* → H2(g)", "times": "17/2", "rev-vdW-DF2": [0.59, 0.59, 8.3, 9.3, 10.0], "r²SCAN+rVV10": [0.75, 0.75, 6.5, 7.8, 8.7], "optB88-vdW": [0.52, 0.52, 9.0, 9.8, 10.4], "RPBE": [0.38, 0.38, 10.5, 11.1, 11.5], "log10_prefactor": 14.4}, {"step": "Rh* → Rh(s)", "reaction_energy_eV": {"rev-vdW-DF2": -0.4, "r²SCAN+rVV10": -0.39, "optB88-vdW": -0.38, "RPBE": -0.34}}]}, "by_thermodynamics": {"about": "Each reactant's most favourable overall reaction by itself or with the film, whatever its rate, among the calculated solids and this network's gases, by rev-vdW-DF2's free energy at 300 °C.", "Rh(acac)(cod)": {"reaction": "Rh(acac)(cod)(g) → Rh(s) + 29/4 C(s) + CO2(g) + 19/4 CH4(g)", "electronic energy, and free energy at 200, 300 and 400 °C with each gas at 1 bar, in eV": {"rev-vdW-DF2": [-4.42, -7.87, -8.51, -9.13], "r²SCAN+rVV10": [-4.42, -7.87, -8.51, -9.14], "optB88-vdW": [-4.48, -7.93, -8.57, -9.19], "RPBE": [-4.36, -7.81, -8.45, -9.07]}, "agreement": "The functionals agree on the sign at 300 °C, where they differ by up to 0.12 eV, or 1% of its mean size."}, "O3": {"reaction": "3/2 Rh(s) + O3(g) → 3/2 RhO2(s)", "electronic energy, and free energy at 200, 300 and 400 °C with each gas at 1 bar, in eV": {"rev-vdW-DF2": [-5.55, -4.43, -4.21, -3.99], "r²SCAN+rVV10": [-6.35, -5.22, -5.01, -4.79], "optB88-vdW": [-5.94, -4.82, -4.6, -4.38], "RPBE": [-4.22, -3.1, -2.88, -2.67]}, "agreement": "The functionals agree on the sign at 300 °C, where they differ by up to 2.13 eV, or 51% of its mean size."}}, "decomposition_in_the_gas": {"method": "Single points in Gaussian bases in our DFT code, on PBE0-D3(BJ) structures, for the single steps that a search with the learned potential OrbMol-v2 found likeliest. Saddles have transition-state theory's rates, and bonds that break without one a ceiling, from rejoining at every collision. The rates are for 10 Pa of the vapour in 100 Pa of N2, and are forward ones alone, so less is lost where the products rejoin. Surfaces, chains and routes of several steps aren't counted, and can be far faster. Against 5 measured rates of silanes' and aluminium alkyls' eliminations at high pressure, the rates were off by a mean factor of 18.1 in ωB97M-V, 19.8 in PBE0-D3(BJ) and 86.0 in r²SCAN-D4. As free-energy barriers, in ωB97M-V, 8 differences between them of over 0.2 eV (0.68 on average) were 29% off, and 100% had the right sign. So ωB97M-V missed our pass mark (tenfold, with differences under 50% off and 85% right in sign). No transition metal's rate was checked, nor the slowing at low pressure. These rates aren't in the simulation.", "Rh(acac)(cod)": {"fastest_at_400_°C": "Rh(acac)(cod) → Rh(CH3)(cod) + CH3C(O)CHCO", "doubts": ["A cyclic diene can pass its hydrogens to the metal and on to another ligand, or lose them as H2, in several steps, which the total lacks."], "log10 of a ceiling on the calculated channels' forward rate per second at 200, 300 and 400 °C": {"ωB97M-V": [-12.1, -6.2, -2.0], "PBE0-D3(BJ)": [-12.2, -6.2, -2.1], "r²SCAN-D4": [-12.0, -6.1, -1.9], "ωB97M(2)": [-13.1, -7.0, -2.7], "CCSD(T)": [-12.6, -6.6, -2.4]}}, "O3": {"fastest_at_400_°C": "O3 → O2 + O", "log10 of a ceiling on the calculated channels' forward rate per second at 200, 300 and 400 °C": {"ωB97M-V": [0.5, 1.8, 2.7], "PBE0-D3(BJ)": [0.5, 1.8, 2.7], "r²SCAN-D4": [-1.4, 0.2, 1.4], "ωB97M(2)": [0.3, 1.6, 2.5], "CCSD(T)": [-1.6, 0.1, 1.3]}}}}, "simulated_growth": {"about": "Simulated every 25 °C. Growth is the metal's atoms a nm² in the last cycle, and counts from 0.15. It's unlimited, as in chemical vapour deposition, if it's over 30 or if a dose of the precursor by itself still deposits over a quarter as much after 200 to 1,900 s of it, on the shared steps, which lack any traps or routes that this cycle's add. That deposit may then still be changing, by tenfold or more. What one reactant deposits otherwise is named at about that share, and etching is a net loss of the metal. Such rates assume an endless supply of gas. Self-limited growth needn't be saturated, since the cycle may clear the residues that stop a reactant by itself. A window is where growth is self-limited, the metal's share of the deposit is within 9 at.% of the film's, the precursor doesn't go on depositing with its residues, and no foreign solid is named. One is named only if it's favoured at the end of every dose (in unlimited growth, of the precursor's), among the elements and the incomplete set of compounds, nearly all binary, that were calculated. The face also has to hold over one atom a nm² of each of its foreign elements, even if only in whole ligands, so a solid may be favoured within a window too. Of several, the one that gains most for each of its atoms is named, though another may be more stable. Where the cycles swing, and no solid passes that test in all of them, one that passes it in over half of them is named. All four functionals put every checked deposition from a halide, a carbonyl or RuO4 too far uphill, by about half of its enthalpy's mean size, so a lack of growth, or etching, may be false even where they agree.", "doubt": "In the model all sites are alike, and each fragment and top has the best place that was found, so on this face every site can act as the step's edge, and the terraces have no paths of their own. As the precursor lands, a ligand already lets go of much of its hold on the metal, so its binding includes that, and its first barriers aren't those of the whole molecule. Whether a search finds such a form is partly chance, and can make similar precursors' binding differ by over 2 eV. The precursor's carbon has no sink in the model's main runs, so any that stays shuts the face, and limits the growth by assumption. A lack of deposition by the precursor alone, or a window's upper end, is therefore no sign that it's stable. In the other limit, if its carbon can also become graphite with no barrier, which may be too easy, the precursor alone first goes on depositing at 275 °C in rev-vdW-DF2. Only bare C atoms and chains become graphite, so any other fragments can jam the face, and delay that by over 100 K. RhO2 leaves as fast as its vapour pressure in the model allows at 375 to 650 °C in RPBE. That rate is an upper bound, and the pressure can be several powers of ten off, so any etching, onset or end of growth there is unsure. At 175 °C in r²SCAN+rVV10 the cycles don't settle, but swing, and their mean is given. Such swings need the model's uniform layer, and may not be real. Up to 400 °C the film is etched as RhO2 in only some functionals (400 °C in RPBE), so that may be their error. At 400 °C that gas's vapour pressure is about 1e-16 Pa in rev-vdW-DF2, 1e-21 Pa in r²SCAN+rVV10, 1e-17 Pa in optB88-vdW and 1e-4 Pa in RPBE. In rev-vdW-DF2 at 50 to 225 and 325 to 650 °C the cycles leave over 1.5 units of adsorbed oxide on each nm². It's crowded by its footprint, a rough rule on which the growth can depend strongly. Near or below the simulated amounts of O*, DFT's layers rebuild the face or react, so their saturation is unsure, and a real face may go on reacting. Whether rev-vdW-DF2 has a window rests on which adsorbates are assumed to crowd each other.", "rev-vdW-DF2": {"outcomes": {"50 to 125 °C": "no growth of Rh, with solid RhO2 favoured", "150 to 650 °C": "self-limited growth"}, "°C": [100, 150, 200, 250, 300, 350, 400], "Rh in a cycle": [0, 0.91, 1.9, 2.2, 2.2, 1.7, 1.6], "Rh from the precursor alone, with no sink for its carbon": [0, 0, 0, 0, 0, 0, 0], "Rh from the precursor alone, if its residues can form solids, and its carbon graphite, with no barrier": [0, 0, 0, 0, 3.1, 3.8, 12], "C left in broken ligands by its first dose": [18, 17, 17, 17, 16, 16, 16], "at_125_°C_where_the_cycles_give_no_growth": {"left_on_each_nm2": {"O*": 14, "CCHCH2CCCHCHC*": 1.9, "RhO2*": 1.7, "RhO(cod)*": 0.35}, "most_limiting_step": "The face is still slowly filling with O, of which the doses remove less than they bring."}}, "r²SCAN+rVV10": {"outcomes": {"50 to 125 °C": "no growth of Rh, with solid RhO2 favoured", "150 °C": "no growth of Rh, with solid Rh2O3 favoured", "175 to 650 °C": "self-limited growth"}, "°C": [100, 150, 200, 250, 300, 350, 400], "Rh in a cycle": [0, 0, 1.6, 2.1, 2.2, 2.2, 2.1], "Rh from the precursor alone, with no sink for its carbon": [0, 0, 0, 0, 0, 0, 0], "Rh from the precursor alone, if its residues can form solids, and its carbon graphite, with no barrier": [0, 0.012, 0, 0, 0, 2.5, 5.1], "where_the_layer_swings_from_cycle_to_cycle_so_that_the_last_ones'_mean_is_given": "175 °C", "C left in broken ligands by its first dose": [18, 18, 16, 16, 16, 16, 16], "at_150_°C_where_the_cycles_give_no_growth": {"left_on_each_nm2": {"O*": 22, "CCHCH2CCCHCHC*": 1.7, "Rh(cyclo[CCH2CH2CHCHCH2CH2CH])*": 0.68, "CHCHO*": 0.24}, "most_limiting_step": "Rh(cyclo[CCH2CH2CHCHCH2CH2CH])* → Rh* + cyclo[CCH2CH2CHCHCH2CH2CH]*, in the dose and purge of O3. Its barrier on the bare face is 1.50 eV. Made ten times faster both ways, it raises the growth a few cycles later from 0.00088 to 0.0074, the most of 4 tried that pile up no residue. Over the last 20 of 200 more cycles the mean growth is 0.0051 with that haste, and 0.0019 without. It makes a bare adatom, which real growth may not need."}}, "optB88-vdW": {"outcomes": {"50 to 125 °C": "no growth of Rh, with solid RhO2 favoured", "150 to 650 °C": "self-limited growth"}, "°C": [100, 150, 200, 250, 300, 350, 400], "Rh in a cycle": [0, 0.76, 2.2, 2.4, 2.5, 2.1, 1.9], "Rh from the precursor alone, with no sink for its carbon": [0, 0, 0, 0, 0, 0, 0], "Rh from the precursor alone, if its residues can form solids, and its carbon graphite, with no barrier": [0, 0, 0, 0.66, 2.9, 4.4, 6.0], "C left in broken ligands by its first dose": [18, 18, 18, 17, 17, 17, 16], "at_125_°C_where_the_cycles_give_no_growth": {"left_on_each_nm2": {"O*": 11, "CCHCH2CCCHCHC*": 2.4, "RhO2*": 2.2, "RhO(cod)*": 0.2}, "most_limiting_step": "The face is still slowly filling with O, of which the doses remove less than they bring."}}, "RPBE": {"outcomes": {"50 to 125 °C": "no growth of Rh, with solid RhO2 favoured", "150 °C": "no growth of Rh", "175 °C": "self-limited growth, with solid RhO2 favoured", "200 °C": "no growth of Rh, with solid RhO2 favoured", "225 °C": "self-limited growth, with solid RhO2 favoured", "250 to 350 °C": "self-limited growth", "375 °C": "no growth of Rh", "400 to 650 °C": "etching"}, "°C": [100, 150, 200, 250, 300, 350, 400], "Rh in a cycle": [0.011, 0.1, 0, 0.16, 0.29, 0.33, -2.7], "Rh from the precursor alone, with no sink for its carbon": [0, 0, 0, 0, 0, 0, 0], "Rh from the precursor alone, if its residues can form solids, and its carbon graphite, with no barrier": [0, 0.0066, 0.0087, 0.011, 0.015, 0.019, 0.024], "C left in broken ligands by its first dose": [3.1, 1.9, 1.6, 1.1, 1.1, 1.1, 1.1], "at_150_°C_where_the_cycles_give_no_growth": {"left_on_each_nm2": {"RhO2*": 4.2, "O*": 0.8, "CHCCCHCHC*": 0.24}, "most_limiting_step": "Rh(acac)(cod)* → Rh(cyclo[CCH2CH2CHCHCH2CH2CH])(acac)* + H*, in the dose and purge of Rh(acac)(cod). Its barrier on the bare face is 0.28 eV. Made ten times faster both ways, it raises the growth a few cycles later from 0.1 to 0.18, the most of 51 tried that pile up no residue. Over the last 20 of 200 more cycles the mean growth is 0.18 with that haste, and 0.1 without."}}, "rev-vdW-DF2, if every adsorbate crowds every other": {"50 to 325 °C": "no growth of Rh, with solid RhO2 favoured", "350 to 375 °C": "self-limited growth, with solid C favoured", "400 °C": "no growth of Rh", "425 to 650 °C": "self-limited growth"}}, "one_simulated_cycle": {"about": "Cycle 3 of rev-vdW-DF2's simulation at 275 °C, on each nm². Only the largest amounts are given.", "doses": [{"dose": "Rh(acac)(cod)", "gases_given_off_less_taken_up": {"H2O(g)": 12, "CO(g)": 7.2, "H2(g)": 4.9, "CO2(g)": 3.6, "Rh(acac)(cod)(g)": -2.3, "cod(g)": 0.016}, "left_after_its_purge": {"C*": 1.8, "CCHCHC*": 1.5, "CCHCH2CCCHCHC*": 0.73, "CCHCHCCHCHC*": 0.41, "CCHCHCCHCC*": 0.18, "CCHCC*": 0.096}}, {"dose": "O3", "gases_given_off_less_taken_up": {"O2(g)": 110000, "O3(g)": -71000, "CO2(g)": 19, "H2O(g)": 4.6, "CO(g)": 0.01}, "left_after_its_purge": {"O*": 21, "RhO2*": 0.21}}]}, "simulated_window_up_to_400_°C": {"rev-vdW-DF2": "150 to 400 °C", "r²SCAN+rVV10": "175 to 400 °C", "optB88-vdW": "150 to 400 °C", "RPBE": "250 to 350 °C", "agreement": "All have one, and share 250 to 350 °C.", "rev-vdW-DF2, if every adsorbate crowds every other": "none", "what the precursor's own deposition leaves of each window if its carbon can also become graphite with no barrier": {"rev-vdW-DF2": "150 to 250 °C", "r²SCAN+rVV10": "175 to 325 °C", "optB88-vdW": "150 to 225 °C", "RPBE": "250 to 350 °C"}, "caveat": "Within rev-vdW-DF2's window, a long dose of the precursor by itself favours solid C. It might go on decomposing on that solid, which the model can't show, so a real window may end far lower.", "solids_within_a_cycle": "At 275 °C rev-vdW-DF2 favours solid C after Rh(acac)(cod), by 0.95 eV an atom; and RhO2 after O3, by 1.03 eV an atom. The model keeps such atoms on top, for another dose to remove, so a real film may be less pure, or that solid.", "self-limited growth, without the window's other conditions": {"rev-vdW-DF2": "150 to 400 °C", "r²SCAN+rVV10": "175 to 400 °C", "optB88-vdW": "150 to 400 °C", "RPBE": "175 and 225 to 350 °C"}}}